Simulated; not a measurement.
{"formula": "VB2", "space_group": "P6/mmm", "property": "relaxed structure and ground state", "method": {"name": "HSEsol", "program": "dft", "in_general": "The crystal is relaxed with density functional theory in a plane-wave PAW code, using HSEsol, a hybrid of PBEsol with a quarter of exact exchange at short range, with spin. DFT starts from a learned potential's guess (PET-MAD or PET-OMat) where that lies near the starting structure, and from the starting structure too where the guess goes far. A few collinear magnetic orders are tried wherever a moment survives, and the relaxation keeps the starting symmetry unless such an order lowers it. All this is at 0 K, for perfectly ordered crystals, without zero-point energy, spin–orbit coupling, a Hubbard U or long-range dispersion forces. Here r²SCAN relaxes each crystal first and searches its magnetic orders. HSEsol then relaxes it again on a coarser k-mesh, and its energy is corrected to the usual mesh by the change that r²SCAN shows between the two. In HSE06, where we tested it, that leaves an error of about 2 meV per atom in an insulator, and up to 20 in a metal. Where both functionals give a crystal no moments and a gap of over 0.15 eV, and r²SCAN shows that the coarser mesh displaces its structure, that is corrected in the same way.", "caveats": ["HSEsol keeps HSE06's screening length, which HSE06's authors chose partly by its agreement with 13 solids' measured band gaps."]}, "notes": ["HSEsol began from r²SCAN's result, and ran on a coarser k-mesh. Its energy is corrected to the usual mesh by the change that r²SCAN shows between the two, which in a metal leaves it uncertain by 5 to 20 meV per atom."], "values": {"volume_Å3_per_atom": 7.5, "density_g_per_cm3": 5.35, "formation_energy_eV_per_atom": -0.84, "band_gap_eV": 0.0, "magnetic_order": "none"}, "structure": {"cell": {"a": 2.965, "c": 2.955}, "sites": [["V", "1a", 0, 0, 0], ["B", "2d", "1/3", "2/3", 0.5]], "relaxed_in": "HSEsol", "starting_structure": "a measured one from the Crystallography Open Database", "before_relaxation": {"space_group": "P6/mmm", "cell": {"a": 2.998, "c": 3.056}, "sites": [["V", "1a", 0, 0, 0], ["B", "2d", "1/3", "2/3", 0.5]]}}, "measured": ["Measured at 295 K: a = 2.998 Å and c = 3.056 Å (Terlan et al., Acta Crystallographica B, 2015; COD 2107290). The relaxed volume is 5.4% smaller."], "notes_on_the_results": {"notes": ["Relaxed VB₂: space group P6/mmm, 3 atoms in the primitive cell, 7.50 Å³ per atom, 5.35 g/cm³", "Neighbours: V has 12 B at 2.26 Å and 8 V (2 at 2.96 and 6 at 2.97 Å). B has 3 B at 1.71 Å and 6 V at 2.26 Å.", "Formation energy: −0.840 eV per atom, from bcc V (space group Im-3m, ferromagnetic in the lowest state that our search found in HSEsol, unlike the real metal) and α-rhombohedral B (space group R-3m).", "Magnetism: no moments. No lower state with moments came from a search in r²SCAN, or from a start with high spins in HSEsol.", "r²SCAN had relaxed the crystal to 7.75 Å³ per atom.", "Band gap (HSEsol): none, so it is a metal."]}, "run_times": {"this_calculation": ["r²SCAN single point, 14 runs: from 1 s (3 atoms, 12×12×12 k-mesh, light settings) to 16 s (3 atoms, 22×22×22 k-mesh, spin-polarised) on 4 vCPUs, summing to 94 s.", "r²SCAN relaxation, 2 runs (3 atoms, 5 steps): 6 s (1,764 k-points) and 17 s (22×22×22 k-mesh) on 4 vCPUs (Intel Xeon).", "HSEsol single point, 3 runs (3 atoms, 1,210 k-points): from 18 s to 72 s (spin-polarised) on 16 vCPUs (AMD EPYC), summing to 2.3 min.", "HSEsol relaxation, 2 runs (3 atoms, 1,210 k-points, 5 steps): 97 s and 4.4 min (spin-polarised) on 16 vCPUs (AMD EPYC).", "Together these used 2.4 vCPU-hours."]}}